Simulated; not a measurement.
{"material": "Pd₂Ga on AlGaN₂(000-1)", "family": "contacts to nitride semiconductors", "design": {"semiconductor": "AlGaN2", "face": "(000-1)", "contact": "Pd2Ga"}, "name": "Pd₂Ga on AlGaN₂(000-1)", "semiconductor": "AlGaN2", "semiconductor_face": "(000-1)", "contact": "Pd2Ga", "contact_structure": "relaxed from COD 8102983", "contact_space_group": "Pnma", "spin": "none, so any magnetic order is left out", "terminating_element": null, "segregated_element": null, "method": "Periodic cells of alternating semiconductor and contact, each with two interfaces and its own orientation of the contact, which takes the strain. The learned potential PET-MAD chose each cell's endings and arrangement. Our DFT code then relaxed all but the semiconductor's middle in r²SCAN (PAW, 480 eV). A barrier joins r²SCAN's Fermi level to the bulk's HSE06 band edges through the electrostatic potential in that middle, with spin–orbit coupling in the valence edge. It is the named face's, and the interface energy is the mean of that face's and the opposite one's. The interface energy is against the bulk semiconductor and the strained contact, whose strain energy is the learned potential's, at the chemical potentials given, which are in the middle of any range that is left free, and against the pure element for any added atoms. That with no reservoir has each cell at the potentials that favour it least, of those that the two crystals allow with the difference between the two mixed elements held as given. A relaxation has settled once its forces are under 0.12 eV/Å and the next step promises under 0.03 eV, or once they are under 0.35 eV/Å and two steps have gained under 0.03 eV.", "check_against_measurements": {"summary": "This method failed its comparison with measurements on such contacts. Against published electron barriers of 13 contacts on GaN and AlN, it was 1.16 eV off (root mean square), though studies of n-type and p-type layers differ by more than that among themselves. Within one study, the difference between two contacts was 1.00 eV off, which is worse than the 0.42 eV of predicting none. AlGaN₂, BN, most compounds and interface energies are unchecked. That comparison came before the search was made to favour stoichiometric faces, and a rerun of most of its cases was still worse than predicting none. The calculated gaps of GaN and AlN are 3.15 and 5.61 eV, against a measured 3.43 (Liu et al., MRS Proceedings) and 6.02 (Physical Review B 82, 075208, 2010). So these values are this method's, and aren't known to be a real contact's.", "properties": {}}, "notes": ["with one cell, the barrier is that of the arrangement found, and another search could give a different one", "across this face the ordered alloy is a stack of pure planes, and each face is tried with only three of its four endings, so which parent compound's layer the contact meets, and a surplus of up to a plane, needn't be a preference", "on this polar face the barrier is rough, as the potential's slope in the semiconductor's middle is followed in a straight line to the face", "every interface is clean and at 0 K; the search lets the outer 3 to 4 Å of each crystal mix, which for a reactive metal can take up most or all of the contact, as that may be only 11 Å thick", "the search is short and can miss the lowest arrangement, and the barriers have no image lowering or band bending", "the k-mesh is shifted to leave out the zone's centre, so states at a band's very edge aren't sampled; a negative barrier means that the Fermi level lies in the band, and its size is rough", "VASP supplied the band edges' small steps from the k-mesh to the true extrema, and the spin–orbit shift", "the two mixed elements' chemical potentials differ as the energies of formation of AlN and GaN do, or as nearly as the contact allows", "in choosing the cells, any more or less N than a stoichiometric face has was priced at whichever end of the semiconductor's range of chemical potentials favours it least", "AlGaN₂ is an ordered crystal, which stands for the alloy with equal parts", "the search could add or remove outer atoms, so the element that meets the contact needn't be the one that usually ends this face"], "electron_barrier_eV": 3.01, "hole_barrier_eV": 1.18, "hse06_band_gap_eV": 4.18, "interface_energy_J_per_m2": 2.17, "interface_energy_with_no_reservoir_J_per_m2": 2.21, "values_are": "means over the cells", "cells_without_a_result": 0, "barrier_standard_error_eV": 0.27, "barrier_standard_error_is": "from the 0.27 eV by which such a contact's cells usually scatter", "chemical_potentials_against_the_elements_eV": {"Al": -2.6, "Ga": -0.65, "N": -0.65, "Pd": -0.66}, "cells": [{"contact_face": "(001)", "contact_strains_percent": [3.5, -1.7], "area_angstrom2": 68.5, "formula": "Al40Ga56N72Pd47", "electron_barrier_eV": 3.01, "hole_barrier_eV": 1.18, "interface_energy_J_per_m2": 2.17, "rough_electron_barrier_at_the_opposite_face_eV": 1.43, "k_mesh": [6, 2, 1], "largest_force_eV_per_angstrom": 0.117, "relaxation_settled": true, "thickest_mixed_layer_angstrom": 0.0, "contact_atoms": 71, "contact_atoms_over_3.6_angstrom_from_the_semiconductors": 51, "structure_from_the_learned_potential": {"lattice_angstrom": [[4.718, 2.724, 0.0], [-6.291, 10.896, 0.0], [0.083, -2.989, 38.721]], "species": ["Ga", "Ga", "Ga", "Pd", "Pd", "Pd", "Pd", "Pd", "Pd", "Ga", "Ga", "Ga", "Pd", "Pd", "Pd", "Pd", "Pd", "Al", "Al", "Al", "Al", "Al", "Al", "Al", "Al", "N", "N", "N", "N", "N", "N", "N", "N", "Ga", "Ga", "Ga", "Ga", "Ga", "Ga", "Ga", "Ga", "N", "N", "N", "N", "N", "N", "N", "N", "Al", "Al", "Al", "Al", "Al", "Al", "Al", "Al", "N", "N", "N", "N", "N", "N", "N", "N", "Ga", "Ga", "Ga", "Ga", "Ga", "Ga", "Ga", "Ga", "N", "N", "N", "N", "N", "N", "N", "N", "Al", "Al", "Al", "Al", "Al", "Al", "Al", "Al", "N", "N", "N", "N", "N", "N", "N", "N", "Ga", "Ga", "Ga", "Ga", "Ga", "Ga", "Ga", "Ga", "N", "N", "N", "N", "N", "N", "N", "N", "Al", "Al", "Al", "Al", "Al", "Al", "Al", "Al", "N", "N", "N", "N", "N", "N", "N", "N", "Ga", "Ga", "Ga", "Ga", "Ga", "Ga", "Ga", "Ga", "N", "N", "N", "N", "N", "N", "N", "N", "Al", "Al", "Al", "Al", "Al", "Al", "Al", "Al", "N", "N", "N", "N", "N", "N", "N", "N", "Ga", "Ga", "Ga", "Pd", "Pd", "Pd", "Pd", "Pd", "Pd", "Ga", "Ga", "Ga", "Pd", "Pd", "Pd", "Pd", "Pd", "Pd", "Ga", "Ga", "Ga", "Pd", "Pd", "Pd", "Pd", "Pd", "Pd", "Ga", "Ga", "Ga", "Pd", "Pd", "Pd", "Pd", "Pd", "Pd", "Ga", "Ga", "Ga", "Pd", "Pd", "Pd", "Pd", "Pd", "Pd", "Ga", "Ga", "Ga", "Pd", "Pd", "Pd", "Pd", "Pd", "Pd"], "cartesian_positions_angstrom": [[-1.466, 7.538, -15.035], [-3.65, 11.313, -15.05], [0.586, 3.976, -14.958], [-1.43, 12.513, -14.844], [0.685, 8.864, -14.847], [2.724, 5.21, -14.538], [-2.059, 9.715, -13.828], [2.21, 2.533, -13.439], [0.147, 6.101, -13.43], [-4.421, 8.352, -13.457], [-2.399, 4.696, -13.278], [-0.284, 1.032, -13.278], [-2.296, 7.158, -12.665], [-4.391, 10.79, -12.669], [-0.211, 3.513, -12.551], [-1.9, 11.983, -12.286], [-0.011, 8.713, -12.288], [1.606, 2.715, -10.646], [0.01, 5.476, -10.645], [-1.529, 2.746, -10.475], [-0.01, 10.884, -10.504], [-3.134, 5.47, -10.442], [0.029, -0.005, -10.44], [-3.174, 10.886, -10.406], [-1.593, 8.149, -10.404], [0.052, 3.659, -9.957], [3.155, 3.644, -9.989], [1.59, 6.353, -9.99], [1.562, 0.942, -9.892], [-3.171, 9.064, -9.901], [-1.547, 6.325, -9.893], [-1.567, 11.782, -9.854], [-0.014, 9.089, -9.851], [3.14, 3.635, -7.959], [1.574, 6.347, -7.959], [0.02, 3.642, -7.954], [1.566, 0.93, -7.908], [-1.556, 6.336, -7.908], [-3.158, 9.071, -7.898], [-1.576, 11.8, -7.864], [-0.003, 9.076, -7.863], [-1.562, 2.729, -7.324], [-0.01, 0.011, -7.291], [-3.139, 5.431, -7.29], [1.581, 2.74, -7.288], [0.019, 5.444, -7.288], [-1.583, 8.159, -7.277], [-3.16, 10.891, -7.277], [-0.003, 10.893, -7.255], [0.0, 10.895, -5.351], [-3.151, 10.896, -5.365], [1.58, 8.16, -5.374], [-1.574, 8.165, -5.365], [3.151, 5.45, -5.394], [0.009, 5.444, -5.376], [-0.005, 0.009, -5.374], [1.575, 2.731, -5.376], [-1.576, 11.808, -4.821], [-4.721, 11.808, -4.822], [0.003, 9.072, -4.821], [-3.144, 9.079, -4.814], [1.579, 6.349, -4.823], [-1.57, 6.349, -4.822], [3.144, 3.638, -4.823], [-0.0, 3.63, -4.824], [-1.573, 11.804, -2.846], [-4.718, 11.804, -2.846], [0.0, 9.08, -2.846], [-3.145, 9.08, -2.846], [1.573, 6.356, -2.846], [-1.573, 6.356, -2.846], [3.145, 3.632, -2.846], [0.0, 3.632, -2.846], [0.0, 10.896, -2.178], [-3.145, 10.896, -2.178], [1.573, 8.172, -2.178], [-1.573, 8.172, -2.178], [3.145, 5.448, -2.178], [0.0, 5.448, -2.178], [0.0, 0.0, -2.178], [1.573, 2.724, -2.178], [0.0, 10.896, -0.286], [-3.145, 10.896, -0.286], [1.573, 8.172, -0.286], [-1.573, 8.172, -0.286], [3.145, 5.448, -0.286], [0.0, 5.448, -0.286], [0.0, 0.0, -0.286], [1.573, 2.724, -0.286], [-1.573, 11.804, 0.286], [-4.718, 11.804, 0.286], [0.0, 9.08, 0.286], [-3.145, 9.08, 0.286], [1.573, 6.356, 0.286], [-1.573, 6.356, 0.286], [3.145, 3.632, 0.286], [0.0, 3.632, 0.286], [-1.573, 11.804, 2.252], [-4.718, 11.804, 2.252], [0.0, 9.08, 2.252], [-3.145, 9.08, 2.252], [1.573, 6.356, 2.252], [-1.573, 6.356, 2.252], [3.145, 3.632, 2.252], [0.0, 3.632, 2.252], [0.0, 10.896, 2.919], [-3.145, 10.896, 2.919], [1.573, 8.172, 2.919], [-1.573, 8.172, 2.919], [3.145, 5.448, 2.919], [0.0, 5.448, 2.919], [0.0, 0.0, 2.919], [1.573, 2.724, 2.919], [0.003, 10.892, 4.811], [-3.142, 10.898, 4.818], [1.574, 8.171, 4.824], [-1.568, 8.169, 4.814], [3.145, 5.449, 4.824], [-0.0, 5.448, 4.819], [-0.002, 0.004, 4.811], [1.573, 2.729, 4.814], [-1.563, 11.809, 5.374], [-4.721, 11.808, 5.372], [-0.002, 9.079, 5.392], [-3.143, 9.075, 5.372], [1.568, 6.353, 5.39], [-1.571, 6.357, 5.396], [3.143, 3.63, 5.392], [0.002, 3.632, 5.397], [1.562, 0.915, 7.33], [-3.145, 9.068, 7.329], [-1.54, 11.824, 7.334], [0.002, 3.628, 7.371], [-1.575, 6.361, 7.37], [-0.007, 9.081, 7.365], [3.142, 3.627, 7.366], [1.562, 6.35, 7.361], [-3.131, 10.905, 7.914], [-1.578, 2.725, 7.997], [-3.148, 5.445, 7.993], [-4.706, 8.172, 8.017], [0.005, 0.012, 8.018], [-0.013, 5.441, 8.044], [-1.59, 8.184, 8.04], [1.574, 2.705, 8.042], [-3.076, 10.935, 9.761], [3.099, 5.447, 9.894], [1.548, 8.134, 9.888], [0.022, 5.46, 9.955], [-1.593, 8.25, 9.954], [0.003, 0.016, 9.944], [1.631, 2.668, 9.955], [-4.702, 8.167, 9.943], [-1.555, 11.814, 10.379], [1.563, 6.353, 10.464], [3.145, 3.649, 10.441], [0.014, 9.072, 10.437], [0.013, 3.591, 10.462], [-1.602, 6.387, 10.458], [-3.195, 9.186, 10.508], [-4.651, 11.708, 10.509], [-4.086, 10.36, 12.009], [-1.946, 6.548, 12.312], [-0.016, 3.208, 12.316], [2.622, 4.391, 12.47], [0.399, 8.237, 12.456], [-1.59, 11.797, 12.523], [-3.634, 8.171, 13.436], [0.538, 0.943, 13.448], [-1.698, 4.465, 13.659], [0.858, 5.939, 13.692], [3.02, 2.323, 13.762], [-1.196, 9.623, 13.736], [-3.38, 10.76, 14.487], [0.853, 3.54, 14.608], [-1.219, 7.138, 14.599], [-1.008, 12.138, 15.171], [1.094, 8.542, 15.175], [3.222, 4.844, 15.2], [0.661, 0.972, 15.972], [-1.414, 4.622, 16.112], [-3.548, 8.266, 15.96], [2.856, 2.239, 16.308], [0.806, 5.905, 16.296], [-1.349, 9.532, 16.276], [0.234, 3.128, 17.35], [-1.889, 6.804, 17.326], [-3.982, 10.419, 17.308], [2.443, 4.418, 17.632], [0.338, 8.076, 17.579], [-1.769, 11.695, 17.63], [-0.106, 0.531, 18.433], [-2.223, 4.156, 18.471], [-4.325, 7.811, 18.411], [2.251, 1.896, 19.091], [0.139, 5.507, 19.024], [-1.975, 9.178, 19.021], [0.1, 3.06, 19.896], [-2.04, 6.692, 19.845], [-4.12, 10.35, 19.869], [2.596, 4.489, 20.175], [0.467, 8.143, 20.098], [-1.623, 11.798, 20.174], [0.482, 0.878, 21.209], [-1.593, 4.496, 21.186], [-3.723, 8.168, 21.164], [3.003, 2.332, 21.583], [0.898, 5.943, 21.404], [-1.223, 9.606, 21.406], [0.825, 3.459, 22.368], [-1.264, 7.14, 22.222], [-3.406, 10.777, 22.355], [3.203, 4.806, 22.964], [1.094, 8.502, 22.812], [-1.052, 12.168, 22.963]]}, "structure_relaxed_in_r2scan": {"lattice_angstrom": [[4.718, 2.724, 0.0], [-6.291, 10.896, 0.0], [0.085, -2.986, 38.758]], "species": ["Ga", "Ga", "Ga", "Pd", "Pd", "Pd", "Pd", "Pd", "Pd", "Ga", "Ga", "Ga", "Pd", "Pd", "Pd", "Pd", "Pd", "Al", "Al", "Al", "Al", "Al", "Al", "Al", "Al", "N", "N", "N", "N", "N", "N", "N", "N", "Ga", "Ga", "Ga", "Ga", "Ga", "Ga", "Ga", "Ga", "N", "N", "N", "N", "N", "N", "N", "N", "Al", "Al", "Al", "Al", "Al", "Al", "Al", "Al", "N", "N", "N", "N", "N", "N", "N", "N", "Ga", "Ga", "Ga", "Ga", "Ga", "Ga", "Ga", "Ga", "N", "N", "N", "N", "N", "N", "N", "N", "Al", "Al", "Al", "Al", "Al", "Al", "Al", "Al", "N", "N", "N", "N", "N", "N", "N", "N", "Ga", "Ga", "Ga", "Ga", "Ga", "Ga", "Ga", "Ga", "N", "N", "N", "N", "N", "N", "N", "N", "Al", "Al", "Al", "Al", "Al", "Al", "Al", "Al", "N", "N", "N", "N", "N", "N", "N", "N", "Ga", "Ga", "Ga", "Ga", "Ga", "Ga", "Ga", "Ga", "N", "N", "N", "N", "N", "N", "N", "N", "Al", "Al", "Al", "Al", "Al", "Al", "Al", "Al", "N", "N", "N", "N", "N", "N", "N", "N", "Ga", "Ga", "Ga", "Pd", "Pd", "Pd", "Pd", "Pd", "Pd", "Ga", "Ga", "Ga", "Pd", "Pd", "Pd", "Pd", "Pd", "Pd", "Ga", "Ga", "Ga", "Pd", "Pd", "Pd", "Pd", "Pd", "Pd", "Ga", "Ga", "Ga", "Pd", "Pd", "Pd", "Pd", "Pd", "Pd", "Ga", "Ga", "Ga", "Pd", "Pd", "Pd", "Pd", "Pd", "Pd", "Ga", "Ga", "Ga", "Pd", "Pd", "Pd", "Pd", "Pd", "Pd"], "cartesian_positions_angstrom": [[-1.452, 7.545, -15.062], [-3.632, 11.326, -15.078], [0.57, 3.97, -14.997], [-1.399, 12.506, -14.913], [0.683, 8.89, -14.902], [2.698, 5.198, -14.595], [-2.057, 9.719, -13.806], [2.106, 2.556, -13.407], [0.113, 6.016, -13.412], [-4.489, 8.317, -13.441], [-2.456, 4.672, -13.349], [-0.34, 1.0, -13.344], [-2.344, 7.146, -12.696], [-4.43, 10.759, -12.703], [-0.352, 3.443, -12.583], [-2.029, 12.071, -12.38], [-0.006, 8.58, -12.364], [1.62, 2.7, -10.673], [0.003, 5.497, -10.671], [-1.533, 2.745, -10.497], [0.001, 10.896, -10.468], [-3.146, 5.489, -10.465], [0.035, -0.026, -10.466], [-3.159, 10.897, -10.453], [-1.584, 8.159, -10.447], [0.063, 3.666, -9.976], [3.164, 3.642, -9.98], [1.591, 6.365, -9.982], [1.567, 0.934, -9.884], [-3.153, 9.077, -9.884], [-1.551, 6.336, -9.883], [-1.556, 11.777, -9.824], [-0.014, 9.104, -9.827], [3.144, 3.634, -7.984], [1.575, 6.352, -7.984], [0.025, 3.645, -7.986], [1.568, 0.926, -7.928], [-1.559, 6.342, -7.927], [-3.15, 9.078, -7.912], [-1.571, 11.799, -7.874], [-0.003, 9.082, -7.874], [-1.558, 2.732, -7.325], [-0.009, 0.013, -7.279], [-3.138, 5.432, -7.28], [1.581, 2.742, -7.288], [0.02, 5.445, -7.288], [-1.58, 8.161, -7.261], [-3.158, 10.895, -7.259], [0.005, 10.898, -7.236], [0.003, 10.897, -5.352], [-3.151, 10.898, -5.366], [1.58, 8.161, -5.379], [-1.574, 8.166, -5.366], [3.151, 5.451, -5.407], [0.01, 5.444, -5.387], [-0.005, 0.011, -5.379], [1.574, 2.734, -5.387], [-1.575, 11.81, -4.809], [-4.721, 11.812, -4.812], [0.004, 9.074, -4.809], [-3.142, 9.082, -4.801], [1.58, 6.35, -4.817], [-1.567, 6.349, -4.813], [3.144, 3.641, -4.816], [-0.001, 3.631, -4.818], [-1.573, 11.804, -2.846], [-4.718, 11.804, -2.846], [0.0, 9.08, -2.846], [-3.145, 9.08, -2.846], [1.573, 6.356, -2.846], [-1.573, 6.356, -2.846], [3.145, 3.632, -2.846], [0.0, 3.632, -2.846], [0.0, 10.896, -2.178], [-3.145, 10.896, -2.178], [1.573, 8.172, -2.178], [-1.573, 8.172, -2.178], [3.145, 5.448, -2.178], [0.0, 5.448, -2.178], [0.0, 0.0, -2.178], [1.573, 2.724, -2.178], [0.0, 10.896, -0.286], [-3.145, 10.896, -0.286], [1.573, 8.172, -0.286], [-1.573, 8.172, -0.286], [3.145, 5.448, -0.286], [0.0, 5.448, -0.286], [0.0, 0.0, -0.286], [1.573, 2.724, -0.286], [-1.573, 11.804, 0.286], [-4.718, 11.804, 0.286], [0.0, 9.08, 0.286], [-3.145, 9.08, 0.286], [1.573, 6.356, 0.286], [-1.573, 6.356, 0.286], [3.145, 3.632, 0.286], [0.0, 3.632, 0.286], [-1.573, 11.804, 2.252], [-4.718, 11.804, 2.252], [0.0, 9.08, 2.252], [-3.145, 9.08, 2.252], [1.573, 6.356, 2.252], [-1.573, 6.356, 2.252], [3.145, 3.632, 2.252], [0.0, 3.632, 2.252], [0.0, 10.896, 2.919], [-3.145, 10.896, 2.919], [1.573, 8.172, 2.919], [-1.573, 8.172, 2.919], [3.145, 5.448, 2.919], [0.0, 5.448, 2.919], [0.0, 0.0, 2.919], [1.573, 2.724, 2.919], [0.003, 10.894, 4.814], [-3.141, 10.899, 4.822], [1.573, 8.172, 4.828], [-1.569, 8.17, 4.816], [3.146, 5.449, 4.827], [0.0, 5.448, 4.822], [-0.001, 0.004, 4.814], [1.573, 2.729, 4.817], [-1.562, 11.811, 5.369], [-4.72, 11.809, 5.367], [-0.002, 9.08, 5.385], [-3.142, 9.076, 5.367], [1.57, 6.354, 5.386], [-1.569, 6.359, 5.39], [3.144, 3.63, 5.386], [0.004, 3.634, 5.391], [1.562, 0.915, 7.33], [-3.145, 9.068, 7.329], [-1.54, 11.824, 7.337], [0.006, 3.63, 7.37], [-1.571, 6.364, 7.368], [-0.006, 9.083, 7.362], [3.144, 3.628, 7.363], [1.564, 6.351, 7.361], [-3.131, 10.905, 7.905], [-1.573, 2.726, 7.987], [-3.144, 5.448, 7.983], [-4.705, 8.171, 8.008], [0.005, 0.013, 8.008], [-0.01, 5.442, 8.037], [-1.586, 8.186, 8.031], [1.578, 2.707, 8.031], [-3.081, 10.934, 9.758], [3.109, 5.445, 9.884], [1.551, 8.145, 9.878], [0.023, 5.462, 9.957], [-1.596, 8.256, 9.947], [0.002, 0.014, 9.937], [1.634, 2.664, 9.947], [-4.707, 8.169, 9.937], [-1.562, 11.811, 10.368], [1.574, 6.361, 10.435], [3.145, 3.651, 10.441], [0.015, 9.072, 10.437], [0.02, 3.589, 10.455], [-1.601, 6.395, 10.453], [-3.2, 9.187, 10.494], [-4.653, 11.705, 10.491], [-4.097, 10.355, 12.018], [-1.975, 6.557, 12.308], [-0.012, 3.178, 12.31], [2.619, 4.405, 12.468], [0.413, 8.22, 12.45], [-1.591, 11.801, 12.512], [-3.648, 8.162, 13.477], [0.529, 0.932, 13.488], [-1.682, 4.466, 13.646], [0.878, 5.947, 13.752], [3.033, 2.333, 13.793], [-1.18, 9.627, 13.757], [-3.366, 10.764, 14.474], [0.853, 3.537, 14.589], [-1.219, 7.138, 14.574], [-0.996, 12.143, 15.181], [1.108, 8.532, 15.192], [3.22, 4.854, 15.22], [0.664, 0.967, 16.018], [-1.419, 4.617, 16.133], [-3.548, 8.269, 16.009], [2.849, 2.23, 16.312], [0.788, 5.897, 16.305], [-1.357, 9.531, 16.272], [0.256, 3.14, 17.361], [-1.865, 6.814, 17.336], [-3.963, 10.431, 17.339], [2.439, 4.412, 17.641], [0.332, 8.078, 17.583], [-1.768, 11.693, 17.634], [-0.117, 0.527, 18.429], [-2.232, 4.15, 18.466], [-4.333, 7.801, 18.413], [2.247, 1.898, 19.123], [0.132, 5.501, 19.047], [-1.981, 9.173, 19.039], [0.085, 3.05, 19.915], [-2.046, 6.691, 19.862], [-4.13, 10.348, 19.899], [2.6, 4.5, 20.188], [0.481, 8.148, 20.106], [-1.618, 11.804, 20.187], [0.479, 0.878, 21.225], [-1.591, 4.508, 21.204], [-3.717, 8.167, 21.182], [3.01, 2.342, 21.588], [0.917, 5.965, 21.399], [-1.199, 9.612, 21.391], [0.82, 3.468, 22.391], [-1.265, 7.141, 22.247], [-3.402, 10.777, 22.384], [3.197, 4.812, 22.99], [1.103, 8.504, 22.863], [-1.052, 12.167, 22.993]]}}], "run_times": ["structure search with the learned potential PET-MAD (215 atoms): 1,022 s on 16 vCPUs (AMD EPYC).", "r²SCAN relaxation in our DFT code (215 atoms): 788 s on 16 vCPUs (AMD EPYC).", "r²SCAN single point in our DFT code (215 atoms): 1,112 s on 16 vCPUs (AMD EPYC)."]}